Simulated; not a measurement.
{"film": "amorphous InGaZnO₄", "defect": "one added H", "method": "Plane-wave PAW DFT in VASP 6.6.1, with the potentials In_d, Ga_d_GW, Zn, O and H, at 450 eV, in a periodic amorphous cell of about 72 metal atoms, made self-consistent at the one k-point (¼, ¼, ¼). Each run begins with a rough one in PBEsol, which in a charged cell gives a BRMIX warning, as it starts from neutral atoms. Every run is a single point at a structure that r²SCAN relaxed in our DFT code, in a cell that a learned potential had quenched. A defect's structure is a minimum from a search about one site. It needn't be the lowest there, nor its charge the stable one. The cell has one defect for about 100 O, and a uniform background cancels any charge. Its O are matched to the perfect film's by the least movement, which also names any vacant site, and a distance from the defect is from the nearest of that site and its H. The O K edge is the absorption of X-rays by one O's 1s electron, in the dipole approximation, as the mean of three polarisations. The cell is made self-consistent, without spin, with a whole 1s electron or half of one taken from that O and from the cell, in the meta-GGA r²SCAN or LAK. With that density held, the empty levels are found at four special k-points. A line's energy is its level, plus the cost in total energy of the whole hole in the same functional, plus one constant for each method, which puts crystalline ZnO's highest peak at 537.6 eV, the median of seven published spectra, which span 1.1 eV. Lines are Gaussians, 1 eV wide at half height, and there are no vibrations or excitations of a second electron. Everything is for 528 to 548 eV. The edge is where the cross-section first reaches 0.25 Mb, the mean energy is weighted by it, and a peak is a maximum that stands out by 3% of the highest. An initial-state shift is the depth of r²SCAN's 1s level with no hole, less the mean in the perfect cell. For that, the levels of the half of the atoms that lie furthest from the defect are aligned with the perfect cell's. The O is the hydroxyl's, or at a vacancy the one within 4 Å whose level the vacancy changes most, up or down. It's compared with the O at the same site of the perfect film. A film's spectrum would be the mean over all its O. The initial-state shifts aren't corrected for the charged defect's periodic images or background. In, Ga and Zn count as bonded to O within 2.65, 2.35 and 2.5 Å, and to H within 2.45, 2.2 and 2.25, and H to O within 1.3.", "film's_making": "The film is modelled by 8 cubic, periodic and stoichiometric cells of 168 atoms, with no surface and no hydrogen of their own. A learned potential cooled each from a melt, at 10 K/ps from 1,900 to 700 K, at no pressure. r²SCAN relaxed the cells to zero pressure, though a cube keeps a shear stress of about 1 GPa, and aged them: it put a vacancy (neutral, and +2) or a proton at each O, or a hydride beside each metal atom, relaxed, undid that and relaxed again, and kept any form that was over 0.04 eV lower with no O–O or metal–metal bond. A wider search can still find lower ones. A sputtered or ALD film isn't made so, and its structure may differ.", "known_errors": "At three sites in r²SCAN with a whole hole, a 3×3×3 mesh in place of the four k-points changed the cross-section by 1% on average, and moved the edge and peaks by at most 0.1 eV, though a faint peak can come or go. No larger cell was tried, and no second code has repeated a spectrum.", "lab_check": "Six measured peaks of crystalline β-Ga₂O₃, In₂O₃ and Mg(OH)₂ were compared with our nearest ones. On the scale that we had fixed beforehand, from the highest peaks of ZnO and MgO, r²SCAN's with a whole hole were 1.0 eV off on average, or 30% of the peaks' spacing, which misses our bar of 15%. That matched different peaks of MgO, so after seeing the spectra we set the scale here on ZnO alone. On it the miss is 0.5 eV (15%) with a whole hole in either functional, which is no fresh test. Half a hole does as well on the oxides, but gives no separate first peak in the hydroxide. The heights weren't checked, and we found no measured spectrum of a film like these or of a defect.", "series": "O K edges: added H atoms in amorphous InGaZnO₄", "cell": {"name": "cell 5, site 96", "atoms_with_no_defect": "In24 Ga24 Zn24 O96", "side_Å": 12.84, "film's_density_g/cm³": 5.84}, "charge": "+1", "hydrogen_is": "a hydroxyl", "atoms_within_4_Å_of_the_defect_or_described_below,_by_their_numbers_in_this_cell,_xyz_in_Å": "H 168: 0.00 0.00 0.00; O 75: -0.29 0.91 -0.22; O 107: 1.35 -1.23 0.31; Ga 27: 0.93 1.88 0.86; Ga 45: 1.69 -0.85 -1.50; Zn 67: -1.89 0.99 -1.47; Zn 49: 0.04 -2.19 1.40; O 141: -1.41 -0.69 2.11; O 108: 0.23 -1.33 -2.49; O 165: 1.18 1.03 2.43; Ga 29: -2.69 -0.75 0.82; O 91: -2.27 -1.81 -0.64; O 105: 2.27 0.80 -2.03; Zn 62: -0.62 0.77 3.16; O 162: -3.29 0.78 0.05; Zn 50: -0.88 -2.85 -1.71; O 96: 2.45 2.55 0.10; O 126: 0.07 3.43 1.34; O 74: 0.16 -3.69 -0.31; O 121: -1.59 2.88 -1.89; Zn 59: 2.08 -3.28 -0.15; In 14: 2.16 -0.55 3.29", "about_this_form": ["A wider search in r²SCAN has since found a lower form at this site and charge."], "O": "atom 75", "is": "a hydroxyl's O", "neighbours_(and_how_many_O_each_metal_has)": "Ga at 1.89 Å (4 O), Zn at 2.03 Å (4 O); H at 0.984 Å", "from_the_defect_Å": 0.98, "in_the_perfect_film": "Ga at 1.85 Å (4 O), Ga at 1.94 Å (4 O), Zn at 1.96 Å (4 O)", "moved_from_there_Å": 0.29, "initial-state_shift_in_r²SCAN_eV": 0.79, "of_which_the_change_from_the_perfect_film_eV": 0.94, "absorption_in_the_perfect_film": {"cross-section_in_Mb_at_every_0.5_eV_from_528_eV": {"r²SCAN, whole hole": "0.00 0.00 0.00 0.00 0.00 0.01 0.03 0.07 0.17 0.34 0.51 0.71 0.86 0.93 1.03 1.03 0.90 0.78 0.75 0.89 1.10 1.02 0.70 0.50 0.45 0.42 0.43 0.44 0.42 0.38 0.34 0.33 0.34 0.36 0.39 0.43 0.44 0.43 0.42 0.41 0.39", "r²SCAN, half a hole": "0.00 0.00 0.00 0.00 0.01 0.02 0.06 0.11 0.20 0.28 0.41 0.56 0.64 0.75 0.93 1.07 1.09 1.00 0.93 0.99 1.20 1.25 1.01 0.81 0.68 0.61 0.60 0.57 0.52 0.46 0.42 0.41 0.42 0.45 0.50 0.52 0.50 0.49 0.49 0.48 0.45", "LAK, whole hole": "0.00 0.00 0.00 0.00 0.00 0.01 0.03 0.09 0.19 0.36 0.52 0.71 0.83 0.91 1.03 1.01 0.86 0.75 0.75 0.89 1.06 0.95 0.65 0.48 0.43 0.40 0.41 0.42 0.40 0.37 0.34 0.33 0.34 0.36 0.39 0.42 0.43 0.42 0.41 0.39 0.38"}, "peaks_in_eV_(and_Mb)": {"r²SCAN, whole hole": "535.2 (1.05), 538.1 (1.12), 545.8 (0.44)", "r²SCAN, half a hole": "535.8 (1.10), 538.3 (1.27), 545.4 (0.52)", "LAK, whole hole": "535.2 (1.05), 538.1 (1.07), 545.9 (0.43)"}, "edge_eV": {"r²SCAN, whole hole": 532.24, "r²SCAN, half a hole": 532.31, "LAK, whole hole": 532.19}, "mean_energy_eV": {"r²SCAN, whole hole": 538.8, "r²SCAN, half a hole": 539.2, "LAK, whole hole": 538.75}}, "absorption_with_the_defect": {"cross-section_in_Mb_at_every_0.5_eV_from_528_eV": {"r²SCAN, whole hole": "0.00 0.00 0.00 0.00 0.00 0.00 0.00 0.00 0.00 0.02 0.06 0.16 0.33 0.51 0.76 1.00 1.15 1.26 1.27 1.13 1.12 1.29 1.16 0.94 0.75 0.54 0.46 0.45 0.41 0.38 0.39 0.37 0.35 0.36 0.37 0.39 0.42 0.45 0.43 0.41 0.44", "r²SCAN, half a hole": "0.00 0.00 0.00 0.00 0.00 0.00 0.00 0.00 0.02 0.04 0.09 0.15 0.22 0.35 0.50 0.62 0.80 1.03 1.15 1.01 0.95 1.21 1.47 1.42 1.12 0.87 0.85 0.75 0.63 0.57 0.52 0.49 0.48 0.45 0.45 0.47 0.52 0.55 0.50 0.50 0.53", "LAK, whole hole": "0.00 0.00 0.00 0.00 0.00 0.00 0.00 0.00 0.00 0.01 0.05 0.15 0.31 0.49 0.73 0.99 1.16 1.29 1.29 1.13 1.08 1.26 1.17 0.92 0.74 0.54 0.42 0.42 0.40 0.37 0.39 0.37 0.35 0.36 0.36 0.38 0.42 0.44 0.42 0.40 0.42"}, "peaks_in_eV_(and_Mb)": {"r²SCAN, whole hole": "536.8 (1.28), 538.5 (1.29)", "r²SCAN, half a hole": "536.9 (1.15), 539.2 (1.49), 546.4 (0.55)", "LAK, whole hole": "536.7 (1.32), 538.6 (1.27), 546.5 (0.44)"}, "edge_eV": {"r²SCAN, whole hole": 533.76, "r²SCAN, half a hole": 534.14, "LAK, whole hole": 533.82}, "mean_energy_eV": {"r²SCAN, whole hole": 539.48, "r²SCAN, half a hole": 540.19, "LAK, whole hole": 539.47}}, "change_from_the_perfect_film_eV": {"edge": {"r²SCAN, whole hole": 1.52, "r²SCAN, half a hole": 1.84, "LAK, whole hole": 1.63}, "mean energy": {"r²SCAN, whole hole": 0.68, "r²SCAN, half a hole": 1.0, "LAK, whole hole": 0.71}}, "run_times": ["r²SCAN ground state, with core levels and field gradients, in VASP, 2 runs (168 to 169 atoms): 502 to 1,062 s each on 16 vCPUs (AMD EPYC).", "r²SCAN single point with a core hole, and its absorption at that density, in VASP, 2 runs (168 to 169 atoms): 2,214 to 3,292 s each on 16 vCPUs (AMD EPYC).", "r²SCAN single point with half a core hole, and its absorption at that density, in VASP, 2 runs (168 to 169 atoms): 1,810 to 2,888 s each on 16 vCPUs (AMD EPYC).", "LAK single point with a core hole, and its absorption at that density, in VASP, 2 runs (168 to 169 atoms): 1,524 to 2,839 s each on 16 vCPUs (Intel Xeon).", "LAK ground state, with core levels and field gradients, in VASP, 2 runs (168 to 169 atoms): 606 to 969 s each on 16 vCPUs (AMD EPYC)."]}